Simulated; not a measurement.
{"fragment": "Mo(C6H6)2", "formula": "MoC12H12", "covered_by": "Mo*, 32 in the cell, or 19.4 a nm²", "abbreviations": {"C6H6": "benzene, C6H6"}, "face": "tetragonal MoSi₂(112)", "about": "Part of a network of reactions for the thermal atomic layer deposition of MoSi2 on itself. The slab was cut from the crystal at rev-vdW-DF2's lattice (a = 3.215, c = 7.867 Å), and is 8.3 Å thick, with its lowest 57% of atoms held and Si outermost. In rev-vdW-DF2 it had the lowest surface energy of 19 endings of 9 low-index faces that aren't polar, each in its smallest cell, at chemical potentials midway between those of the film's equilibria with its two neighbouring solids. In rev-vdW-DF2's tests of this slab with Cl, CO and an adatom, a finer k-mesh than the energies' moved an energy of adsorption by up to 0.02 eV (1.8%), a wider cell (where the site was the same) by 0.03 eV (2.3%), and more held layers by 0.09 eV (7.4%), where the percentages are of those energies' mean size. Its outer atoms shift off their symmetric places, in patterns that lie within 0.02 eV a cell of one another. The film is taken to be this form of the crystal, though it may grow in another, or be amorphous.", "method": "Plane-wave PAW DFT in our DFT code. rev-vdW-DF2 made the structures and vibrations, from starts that learned potentials proposed, and r²SCAN+rVV10, optB88-vdW and RPBE are single points on those structures. optB88-vdW is close kin to rev-vdW-DF2, so their agreement shows little. RPBE has no dispersion, so it binds large fragments too weakly, to the slab and to each other. A star marks what is adsorbed. Energies are electronic, with no zero-point energy unless they say so. PET-MAD ran with D3 dispersion. The slab is Mo32Si80, with its lowest 64 atoms held, in a cell of 1.65 nm² by 30 Å, with a dipole correction. Its k-mesh is 2×2 shifted for structures and 2×2 shifted for energies, which are extrapolated from a Gaussian smearing of 0.2 eV. Each energy had a search for lower electronic states. rev-vdW-DF2's also tested for a magnet, and the other methods have spin only where it found one. In a bond or a structure the slab's atoms are marked (s) and the layer's (l), and z is from the slab's highest atom under the layer alone. Atoms count as bonded within 1.22 times the sum of their covalent radii plus 0.1 Å, and hollows of different stacking aren't told apart. Wavenumbers are with the slab held still, so by the reduced mass the stretch of a bond to one of its atoms is too low, by up to about half where that atom is much the lighter. The layer is held still too, so the stretch of a heavy atom's bond to one of its light atoms can be several times too low. The layer serves as the surface. Its atoms stay near their places in the lowest arrangement found in which all touch the slab, and none of the slab's moves by over about 1.8 Å. Each energy is taken against that layer alone. Whatever the equation names is added to the whole layer. Whether such a layer would form, or last at a process's temperature, isn't tested here.", "the_layer_alone_in_rev-vdW-DF2": {"copies_by_their_bonds": {"Mo to 2 Si": 8, "Mo to 1 Mo and 3 Si": 8, "Mo to 2 Mo and 5 Si": 8, "Mo to 1 Si": 8}, "contacts_of_bonding_length_between_copies": {"Mo–Mo": 88}}, "known_errors": ["Against 9 binding energies of H, O and small molecules on Ru, Rh and Ir, derived from measurements, the mean absolute error was 0.33 eV (29% of the mean size) in rev-vdW-DF2, 0.49 (43%) in r²SCAN+rVV10, 0.33 (29%) in optB88-vdW and 0.29 (25%) in RPBE. In rev-vdW-DF2, all of them were too strong. RPBE's error is mostly that of NH₃ and two alkanes, which it binds too weakly or not at all. In rev-vdW-DF2, 7 differences between them of over 0.2 eV (0.61 on average) were 25% off, and 100% had the right sign. So rev-vdW-DF2 missed our pass mark (0.2 eV and 25%, with differences under 50% off and 85% right in sign). Trends between faces are barely tested. No measured case had a halogen, a precursor or a large ligand, or was on Mo or a compound.", "In all 26 whole reactions that were checked against tabulated enthalpies (of metal halides, carbonyls and RuO₄), all four methods put the way from the gaseous precursor to the film too far uphill, by a mean 1.6 to 1.9 eV a molecule (47% to 57% of the mean size). Their spread doesn't show this error, and how it's shared among the steps is unknown.", "That check is of clean faces. Among spectators only two values were checked, water's binding among O on Ru and CO's barrier to burning among O on Rh (with 0.44 of a layer, against the measured 0.5), and the mean absolute error was 0.18 eV (20% of the mean size) in rev-vdW-DF2, 0.33 (37%) in r²SCAN+rVV10, 0.18 (21%) in optB88-vdW and 0.27 (30%) in RPBE. These are too few for a pass.", "A lower arrangement may exist. A fragment that is no step's reactant has seldom had such a start.", "Of 161 random states and tops on covered faces, a search twice as long from another seed found one lower by over 0.1 eV for 29 (18%), by 1.12 eV at most, and only a higher one for 25. It found one for 1 of the 2 that had none.", "In 14 random cases with no spin in the narrower cells, VASP's r²SCAN+rVV10 gave the saddles' heights over their two ends within 0.008 eV of this program's on average (1.0% of their mean size), and 0.04 eV at worst."], "search": "The learned potential PET-MAD relaxed 112 starts, and then 96 changes to the lowest. The starts brought the free molecule down onto the layer, so a lower form may lie behind a barrier. Another learned potential relaxed the lowest again, with more starts. DFT relaxed 4 of the proposed structures. The given state is from one that was taken from the path of a step.", "reaction": "Mo(C6H6)2(g) → Mo(C6H6)2*", "its_energy_eV": {"covered": {"rev-vdW-DF2": -6.56, "r²SCAN+rVV10": -7.21, "optB88-vdW": -6.34, "RPBE": -3.63, "range": "3.58 eV, 60% of their mean size (0.87 eV without RPBE)", "signs": "agree"}, "clean": {"rev-vdW-DF2": -1.04, "r²SCAN+rVV10": -1.11, "optB88-vdW": -1.15, "RPBE": 0.18}}, "rise_from_the_clean_face_eV": {"rev-vdW-DF2": -5.51, "r²SCAN+rVV10": -6.09, "optB88-vdW": -5.19, "RPBE": -3.8, "range": "2.29 eV, 44% of their mean size (0.90 eV without RPBE)", "signs": "agree"}, "in_rev-vdW-DF2": {"bonded": "Mo to 7 Mo; C to 1 Mo (×6); C to 2 Mo (×3); C to 3 Mo; H to 1 Mo", "bonded_on_the_clean_face": "no bond to the slab", "bonds_to_the_slab_Å": {"Mo1–Mo(l)": [2.58, 2.6, 2.79, 2.86, 2.95, 3.01, 3.11], "C2–Mo(l)": [2.31], "C4–Mo(l)": [2.2], "C10–Mo(l)": [2.16], "C12–Mo(l)": [2.41, 2.44], "C14–Mo(l)": [2.31], "C16–Mo(l)": [2.27, 2.37], "C18–Mo(l)": [2.31, 2.48, 2.5], "H19–Mo(l)": [2.09], "C20–Mo(l)": [2.15], "C22–Mo(l)": [2.28, 2.56], "C24–Mo(l)": [2.31]}, "own_bonds_Å": {"C2–C4": 1.48, "Mo1–C6": 2.46, "C4–C6": 1.46, "Mo1–C8": 2.39, "C6–C8": 1.42, "C8–C10": 1.46, "C2–C12": 1.45, "C10–C12": 1.47, "Mo1–C14": 2.51, "C14–C16": 1.49, "C16–C18": 1.52, "C18–C20": 1.47, "C20–C22": 1.46, "Mo1–C24": 2.33, "C14–C24": 1.49, "C22–C24": 1.5}, "bader_charge_e": -2.13, "bader_charges_e": {"Mo1": 0.49, "C2": -0.2, "C4": -0.22, "C6": -0.15, "C8": -0.17, "C10": -0.22, "C12": -0.22, "C14": -0.25, "C16": -0.3, "C18": -0.31, "C20": -0.2, "C22": -0.23, "C24": -0.31}, "work_function_eV": {"the_layer_alone": 4.36, "with_it": 3.82}, "wavenumbers_cm-1": "70 101 136 144 170 173 178 192 245 254 281 306 330 333 377 404 432 487 496 522 538 545 549 559 563 665 698 704 722 741 758 766 795 818 826 833 837 856 887 902 907 916 961 970 1013 1056 1063 1098 1106 1118 1130 1154 1198 1246 1266 1269 1290 1296 1314 1323 1330 1354 1419 2514 2709 2917 2974 3005 3012 3016 3025 3032 3037 3046 3068", "structure_Å": "Mo1 0.00 0.00 3.28; C2 1.86 -3.33 4.40; H3 2.62 -4.10 4.61; C4 2.23 -1.95 4.77; H5 3.16 -1.85 5.34; C6 1.14 -1.07 5.18; H7 1.41 -0.18 5.76; C8 -0.22 -1.47 5.16; H9 -0.95 -0.87 5.72; C10 -0.61 -2.84 4.83; H11 -1.45 -3.27 5.38; C12 0.47 -3.76 4.44; H13 0.28 -4.82 4.63; C14 1.06 2.08 4.22; H15 1.59 1.72 5.11; C16 1.66 3.30 3.63; H17 2.68 3.49 4.03; C18 0.90 4.62 3.66; H19 1.54 5.43 4.14; C20 -0.46 4.63 4.23; H21 -0.71 5.36 5.00; C22 -1.17 3.36 4.16; H23 -2.15 3.34 4.64; C24 -0.43 2.06 4.28; H25 -0.88 1.43 5.06; Mo(l) 2.00 1.59 2.17; Mo(l) -1.91 -0.42 1.60; Mo(l) -1.02 -2.88 2.71; Mo(l) 0.25 0.84 0.41; Mo(l) 0.89 -1.48 1.34; Mo(l) 2.75 -0.99 2.87; Mo(l) -1.37 2.25 2.18; Mo(l) 1.34 -3.80 2.20; Mo(l) 1.15 4.04 1.43; Mo(l) 1.94 6.47 2.37; Mo(l) -1.10 5.02 2.21"}, "notes": ["Mo(C6H6)2* is bound differently on the clean face (no bond to the slab), so the two faces' values are of unlike states."], "doubts": ["Some of these results are doubtful; see the notes after them."], "notes_on_the_results": {"doubts": ["Mo(C6H6)2* moves distant atoms of the slab or the layer by up to 1.56 Å, so its energy may include a change of the face itself.", "In rev-vdW-DF2 1 of 4 starts of Mo(C6H6)2* didn't stay as they were. The lowest of those moved an atom of the surface by 1.6 Å, 0.18 eV below the given state, which may be short-lived."]}, "run_times": ["a search for a fragment's layers with the learned potential PET-MAD (150 atoms): 8,400 s on 16 vCPUs (Intel Xeon).", "anneals by molecular dynamics, and relaxations with a learned potential, and not DFT (144 atoms): 134 s on one shared H100.", "relaxations with a learned potential, and not DFT, 2 runs (144 to 169 atoms): 2 to 67 s each on one shared H100.", "rev-vdW-DF2 relaxation of a slab in our DFT code, 9 runs (144 to 169 atoms): 392 to 3,513 s each on 16 vCPUs (AMD EPYC, Intel Xeon).", "rev-vdW-DF2 single point on a slab in our DFT code, with a search for lower electronic states, 4 runs (144 to 169 atoms): 55 to 374 s each on 16 vCPUs (AMD EPYC, Intel Xeon).", "a search for a fragment's poses with the learned potential PET-MAD (169 atoms): 2,444 s on 16 vCPUs (AMD EPYC).", "r²SCAN+rVV10 single point on a slab in our DFT code, with a search for lower electronic states, 2 runs (144 to 169 atoms): 178 to 286 s each on 16 vCPUs (AMD EPYC, Intel Xeon).", "optB88-vdW single point on a slab in our DFT code, with a search for lower electronic states, 2 runs (144 to 169 atoms): 101 to 193 s each on 16 vCPUs (Intel Xeon).", "RPBE single point on a slab in our DFT code, with a search for lower electronic states, 2 runs (144 to 169 atoms): 52 to 131 s each on 16 vCPUs (AMD EPYC, Intel Xeon).", "rev-vdW-DF2 force constants of an adsorbate by finite differences in our DFT code, 5 runs (169 atoms): 994 to 2,222 s each on 16 vCPUs (AMD EPYC, Intel Xeon)."]}